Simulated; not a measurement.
{"molecule": "WO2I2", "what": "The cross section and rate for the ionisation of diiododioxotungsten by electrons, with its polarisability, in the gas", "formula": "I2O2W", "about": "Each species is calculated as one molecule in vacuum, in its lowest form found. Molecules are chosen to fill series, and some have never been made.", "series": ["The ions of MO2I2, in the gas", "The ions of WO2X2, in the gas", "The ions of WOₙI2, in the gas", "The ions of WO2Iₙ, in the gas"], "method": {"structure": "The lowest form found of the neutral, a singlet, from starts that the learned potential OrbMol-v2 proposed. It was relaxed in ωB97X-D3(BJ), in PySCF.", "cross_section": "The binary-encounter-Bethe (BEB) model of Kim and Rudd (Phys. Rev. A 50, 3954), a formula with no fitted constant, on the binding and kinetic energies of Hartree–Fock orbitals from PySCF 2.15.1. Those are in def2-TZVP. The level with the largest share (92%) of the orbital that ωB97X-D3(BJ)'s ion lacks is moved to ωB97M-V's vertical ionisation energy, as is any that lies above that, and the others keep Hartree–Fock's energies, which are often too deep. The rates depend strongly on those levels, so they're rougher than the peak. It's the total over all the ions that a collision gives, but leaves out excitation followed by autoionisation. Orbitals of like energies are listed together. Atoms beyond Ne have that basis uncontracted, and SBKJC core potentials, after Huo and Kim (Chem. Phys. Lett. 319, 576). Ionisation from those cores is left out.", "on_G₀W₀'s_levels": "The same sum, on ωB97X-D3(BJ)'s orbitals in that basis, with their binding energies from PySCF's G₀W₀ (density-fitted, by analytic continuation), and with no level moved. Each estimates a band of the photoelectron spectrum, without spin–orbit coupling, though beyond about 20 eV a real band often breaks up into satellites. Levels that DFT puts deeper than 40 eV only keep DFT's energies, and are marked so. A level's make-up is Löwdin's, in the free atoms' orbitals.", "dipole_and_polarisability": "ωB97M-V without its VV10 term, in PySCF, with all electrons in x2c-TZVPPall and diffuse functions. The polarisability is the electronic part alone, from the dipole in small static fields."}, "checks_against_measurements": ["On 1 measured peak cross section of a transition metal's compound, BEB on Hartree–Fock's levels is off by 0.30 Å² (2.0%), but that is too few to judge. BEB on G₀W₀'s levels is off by 9.7%.", "The rates, and the cross sections away from the peak, aren't checked.", "On 23 measured first photoelectron bands of transition metals' compounds (mostly closed shells), G₀W₀ is off by a mean of 0.25 eV (2.6%) and at most 0.7 eV, which passes the limit of 5% that was set beforehand. Their deeper levels aren't checked.", "On 16 measured polarisabilities (of hydrides, halides, three metallocenes and OsO4), ωB97M-V is off by a mean of 0.31 Å³ (3.6%), which passes the limit of 6% that was set beforehand, as do its trends. It had no case like this one, so this counts as unchecked."], "vertical_ionisation_energy_eV": {"ωB97M-V": 10.14, "PBE0-D3(BJ)": 9.94, "r²SCAN-D4": 9.84, "B2GP-PLYP-D3(BJ)": 9.99, "CCSD(T)": 10.04}, "Hartree–Fock_orbitals_[binding_eV,kinetic_eV,electrons]": [[10.9, 15.7, 2, "moved to the ionisation energy"], [11.1, 17.5, 2], [11.4, 16.2, 2], [11.9, 16.3, 2], [12.8, 23.8, 2], [13.8, 17.8, 2], [13.8, 61.4, 2], [15.2, 46.8, 2], [15.5, 59.8, 2], [15.8, 48.2, 2], [16.9, 62.2, 2], [17.3, 54.5, 2], [25.3, 11.3, 4], [34.7, 81.9, 4], [58.2, 49.8, 6], [98.4, 36.7, 2], [561.0, 794.6, 4]], "BEB_cross_section_Å²": {"12 eV": 0.558, "15 eV": 2.57, "20 eV": 6.29, "30 eV": 11.0, "50 eV": 14.5, "70 eV": 15.1, "100 eV": 14.5, "200 eV": 11.4, "500 eV": 6.66, "1000 eV": 4.04}, "its_peak": {"eV": 70, "Å²": 15.1}, "BEB_rate_coefficient_for_Maxwellian_electrons_m³_per_s": {"kT = 2 eV": {"value": 3.8e-16, "with_the_methods'_highest_and_lowest_ionisation_energies": [3.8e-16, 4.1e-16]}, "kT = 3 eV": {"value": 3.3e-15, "with_the_methods'_highest_and_lowest_ionisation_energies": [3.3e-15, 3.5e-15]}, "kT = 5 eV": {"value": 2.2e-14, "with_the_methods'_highest_and_lowest_ionisation_energies": [2.2e-14, 2.3e-14]}, "kT = 10 eV": {"value": 1.1e-13, "with_the_methods'_highest_and_lowest_ionisation_energies": [1.1e-13, 1.1e-13]}}, "on_G₀W₀'s_levels": {"G₀W₀_levels_[binding_eV,kinetic_eV,electrons,make-up]": [[10.4, 16.7, 2, "94% I 5p"], [10.5, 19.1, 2, "89% I 5p"], [10.8, 20.3, 2, "87% I 5p"], [11.2, 20.3, 2, "80% I 5p"], [11.9, 25.6, 2, "72% I 5p, 21% O 2p"], [11.9, 61.5, 2, "91% O 2p"], [12.9, 18.5, 2, "71% I 5p"], [13.4, 59.0, 2, "66% O 2p, 22% W 5d"], [13.6, 46.8, 2, "53% O 2p, 34% W 5d"], [14.1, 48.9, 2, "57% O 2p, 38% W 5d"], [14.4, 61.4, 2, "62% O 2p, 25% W 5d"], [14.8, 53.0, 2, "63% O 2p, 33% W 5d"], [21.7, 11.5, 4, "90% I 5s"], [28.7, 83.3, 4, "80% O 2s"], [52.1, 49.7, 6, "96% W 5p", "DFT's"], [87.7, 37.2, 2, "97% W 5s", "DFT's"], [524.3, 793.9, 4, "100% O 1s", "DFT's"]], "BEB_cross_section_Å²": {"12 eV": 0.799, "15 eV": 3.4, "20 eV": 7.68, "30 eV": 13.0, "50 eV": 16.7, "70 eV": 17.2, "100 eV": 16.5, "200 eV": 12.9, "500 eV": 7.49, "1000 eV": 4.53}, "its_peak": {"eV": 68, "Å²": 17.2}, "BEB_rate_coefficient_for_Maxwellian_electrons_m³_per_s": {"kT = 2 eV": 5e-16, "kT = 3 eV": 4.2e-15, "kT = 5 eV": 2.7e-14, "kT = 10 eV": 1.3e-13}, "agreement": "Its first level, at 10.36 eV, is within 1% of ωB97M-V's vertical ionisation energy without its spin–orbit shift. Its peak is 15% above that on Hartree–Fock's levels, and its rate at kT = 3 eV is 27% above theirs."}, "in_ωB97M-V": {"dipole_moment_D": 2.47, "mean_polarisability_Å³": 16.8}, "atoms_in_ωB97X-D3(BJ)_Å": "W 0.000 0.000 0.000; O 1.248 -0.896 -0.701; O 0.534 1.596 0.131; I -0.480 -0.921 2.358; I -2.060 -0.072 -1.546", "run_times": ["ωB97X-D3(BJ) relaxations of a neutral species, with its vibrations, and its single points in four functionals and with spin–orbit coupling, and its ions at that structure, its Hartree–Fock orbitals and its dipole in small fields, in PySCF (5 atoms): 756 s on 8 vCPUs (AMD EPYC).", "ωB97X-D3(BJ) single points of a neutral and its cation, with the neutral's Hartree–Fock orbitals and G0W0 levels, in PySCF (5 atoms): 65 s on 8 vCPUs (Intel Xeon)."]}